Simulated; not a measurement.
{"formula": "Li2PaBr6", "space_group": "P-31m", "property": "relaxed structure and formation energy", "method": {"name": "r²SCAN+rVV10", "program": "dft", "known_error": "On compounds of Pa to Cm in our tests, with or without rVV10, it missed over 50 measured formation enthalpies by 0.07 to 0.08 eV per atom and 147 volumes by 2.2% on average. Its competing phases and elements may have used any of our builds. Put on one zero, their energies agreed within 0.13 meV per atom in nine of ten, but about one magnetic run in fifty ended in another state."}, "notes": ["A learned potential took the relaxation's first steps, and DFT finished it. No distortion of lower symmetry was looked for, except any that an order of spins or orbitals brings, so the crystal may be unstable against one.", "The values with spin–orbit coupling rest on a further run, with no atom moved and the spins started along c. All the others leave it out. With Pa to Cm we haven't tested the coupling's effect on the formation energy against measurement, and it can differ much between functionals and between programs.", "The hull is built from a list of measured and predicted phases of these elements, in the same method. Most of those were relaxed by a learned potential and then loosely by DFT, which in a few left the potential's cell as it was.", "In our tests the cohesive energies of Th to Cm missed by up to 1 eV per atom.", "The formation energy is relative to bcc Li, tetragonal Pa and solid Br₂.", "Few compounds of Pa have been made, so a missing competing phase is likelier than usual.", "A partly filled 5f shell has several states in r²SCAN, and a calculation can end in one that is up to 0.1 eV per atom above the lowest, with another gap and another ranking of the magnetic orders.", "The moments on protactinium are the spins alone, without the orbital moment, which opposes the spin and is usually as large or larger. The real moments on protactinium, and their order, may be quite different, or they may vanish.", "Protactinium has no stable isotope, so this crystal is radioactive.", "With spin–orbit coupling a gap in r²SCAN+rVV10 is usually too narrow, so it needn't be nearer the real one than the gap without.", "r²SCAN+rVV10 can choose the wrong magnetic order, or give one to a crystal that really has none."], "caution": "Some of these results are doubtful; see the notes after them.", "values": {"formation_energy_eV_per_atom": -1.72, "energy_above_hull_meV_per_atom": 0, "cohesive_energy_eV_per_atom": 3.83, "band_gap_eV": 1.24, "gap_is_direct": true, "least_direct_gap_eV": 1.24, "density_g_per_cm3": 4.66, "volume_Å3_per_atom": 28.7, "magnetic_order": "ferromagnetic", "kind_of_order_is_decided_in_this_method": false, "net_moment_μB_per_formula_unit": 1.0, "formation_energy_with_spin_orbit_eV_per_atom": -1.717, "band_gap_with_spin_orbit_eV": 1.02, "dimensions_of_bonding": 2, "is_polar": false, "nearest_neighbours_Å": {"Li–Br": 2.75, "Pa–Br": 2.8}, "neighbours": {"Li": "6 Br at 2.75 Å [LiBr₆ octahedron]", "Pa": "6 Br at 2.80 Å [PaBr₆ octahedron]", "Br": "2 Li at 2.75 Å and 1 Pa at 2.80 Å"}, "shortest_distances_of_other_pairs_Å": {"Li–Li": 3.97, "Li–Pa": 3.97}, "lowest_mixture_of_other_formulas": [{"formula": "PaBr4", "space_group": "I4_1/a", "share_of_atoms": 0.556, "formation_energy_eV_per_atom": -1.688, "structure_is_by_analogy": true}, {"formula": "LiBr", "space_group": "Fm-3m", "share_of_atoms": 0.444, "formation_energy_eV_per_atom": -1.736, "structure_is_from": "the Materials Project"}], "energy_above_that_mixture_meV_per_atom": -11}, "structure": {"cell": {"a": 6.869, "c": 6.32}, "sites": [["Li", "2c", "1/3", "2/3", 0], ["Pa", "1a", 0, 0, 0], ["Br", "6k", 0.3397, 0, 0.2463]], "relaxed_in": "r²SCAN+rVV10", "before_relaxation": {"source": "a guess, made by putting other elements into another crystal's structure, and relaxing or resizing it with learned potentials", "space_group": "P-31m", "cell": {"a": 6.909, "c": 6.628}, "sites": [["Li", "2c", "1/3", "2/3", 0], ["Pa", "1a", 0, 0, 0], ["Br", "6k", 0.3379, 0, 0.2353]]}}, "notes_on_the_results": {"notes": ["Another state ties with parallel spins, which are shown by convention.", "The lowest orders that were compared lie within 1 meV per magnetic atom of each other, so in this method the crystal would order only below about 10 K, if at all, unless other pairs of spins couple more strongly.", "Through its 6 Br, Li shares edges with 3 Li and 3 Pa. Through its 6 Br, Pa shares edges with 6 Li.", "The strongest bonds, judged by their lengths, form layers, and the shortest contact between those is Br–Br at 3.89 Å.", "The PaBr₄ in the mixture lies 4 meV per atom below a measured form, which is in space group I4_1/amd (COD 1527192).", "Another structure of this formula, one built by analogy with a form of Li₂UBr₆, in space group P-31c, is level with the crystal, and has nearly the same volume.", "The relaxed crystal is itself among the listed phases, one built by analogy with a form of Li₂UBr₆.", "The magnetic order is undecided, since the lowest states are too close to rank with confidence.", "The band gap is direct, at M. Both edges of the gap belong to the majority spin. r²SCAN puts the filled 5f levels of protactinium too high and the empty ones too low, so the real gap may be much wider than r²SCAN's, as it was by 1.5 to 2 eV in our tests of three dioxides."]}, "run_times": {"relaxation_and_ground_state": ["The learned potential PET-MAD, first guess at the structure, which DFT may not use (9 atoms): 14 s on 4 vCPUs (Intel Xeon).", "r²SCAN+rVV10 single point, 5 runs: from 7 s (9 atoms, 36 k-points, light settings) to 19 s (18 atoms, 18 k-points, spin-polarised, light settings) on 4 vCPUs (Intel Xeon), summing to 58 s.", "r²SCAN+rVV10 single point, 2 runs (18 atoms, 32 k-points, spin-polarised, light settings): 9 to 11 s each on 16 vCPUs (Intel Xeon).", "r²SCAN+rVV10 relaxation, 3 runs (spin-polarised): from 9 s (9 atoms, 150 k-points, 2 steps) to 25 s (9 atoms, 4×4×4 k-mesh, 6 steps) on 16 vCPUs (Intel Xeon), summing to 45 s.", "r²SCAN+rVV10 single point with band energies, 2 runs (9 atoms, 150 k-points, spin-polarised): 9 s (bands at 50 k-points) and 10 s (bands at 27 k-points) on 16 vCPUs (Intel Xeon).", "r²SCAN+rVV10 single point with band energies (9 atoms, 36 k-points, bands at 13 k-points, spin-polarised): 19 s on 4 vCPUs (Intel Xeon).", "r²SCAN+rVV10+SOC single point with band energies, 2 runs (9 atoms, 36 k-points): 9 s (bands at 13 k-points) and 10 s (with a search for the band edges over many further k-points) on 16 vCPUs (Intel Xeon).", "Together these used 34 vCPU-minutes."]}}